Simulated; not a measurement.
{"fragment": "SiH3N(CH3)2", "formula": "SiC2H9N", "covered_by": "I*, 7 in the cell, or 5.6 a nm²", "face": "tetragonal MoSi₂(112)", "about": "Part of a network of reactions for the thermal atomic layer deposition of MoSi2 on itself. The slab was cut from the crystal at rev-vdW-DF2's lattice (a = 3.215, c = 7.867 Å), and is 8.3 Å thick, with its lowest 57% of atoms held and Si outermost. In rev-vdW-DF2 it had the lowest surface energy of 19 endings of 9 low-index faces that aren't polar, each in its smallest cell, at chemical potentials midway between those of the film's equilibria with its two neighbouring solids. In rev-vdW-DF2's tests of this slab with Cl, CO and an adatom, a finer k-mesh than the energies' moved an energy of adsorption by up to 0.02 eV (1.8%), a wider cell (where the site was the same) by 0.03 eV (2.3%), and more held layers by 0.09 eV (7.4%), where the percentages are of those energies' mean size. Its outer atoms shift off their symmetric places, in patterns that lie within 0.02 eV a cell of one another. The film is taken to be this form of the crystal, though it may grow in another, or be amorphous.", "method": "Plane-wave PAW DFT in our DFT code. rev-vdW-DF2 made the structures and vibrations, from starts that learned potentials proposed, and r²SCAN+rVV10, optB88-vdW and RPBE are single points on those structures. optB88-vdW is close kin to rev-vdW-DF2, so their agreement shows little. RPBE has no dispersion, so it binds large fragments too weakly, to the slab and to each other. A star marks what is adsorbed. Energies are electronic, with no zero-point energy unless they say so. PET-MAD ran with D3 dispersion. The slab is Mo24Si60, with its lowest 48 atoms held, in a cell of 1.24 nm² by 30 Å, with a dipole correction. Its k-mesh is 2×2 shifted for structures and 3×3 for energies, which are extrapolated from a Gaussian smearing of 0.2 eV. Each energy had a search for lower electronic states. rev-vdW-DF2's also tested for a magnet, and the other methods have spin only where it found one. In a bond or a structure the slab's atoms are marked (s) and the layer's (l), and z is from the slab's highest atom under the layer alone. Atoms count as bonded within 1.22 times the sum of their covalent radii plus 0.1 Å, and hollows of different stacking aren't told apart. Wavenumbers are with the slab held still, so by the reduced mass the stretch of a bond to one of its atoms is too low, by up to about half where that atom is much the lighter. The layer is held still too, so the stretch of a heavy atom's bond to one of its light atoms can be several times too low. The layer's copies are spectators, and whatever the equation names is added to them. Every structure has that same count, which stay whole on the slab but are arranged anew, and its energy is taken against the layer alone, as its own search arranged it, which needn't be the lowest way. What is added can squeeze the spectators into the rest of a small cell, which can cost more than on a wide face at this coverage. Only a metal atom that is added, bare or in a complex, may bond to spectators, and not if one of its ligands is their like. Any other bond to one counts as another species, and so as another step. Whether such a layer would form, or last at a process's temperature, isn't tested here.", "the_layer_alone_in_rev-vdW-DF2": {"copies_by_their_bonds": {"I to 1 Si": 6, "I to 1 Mo and 2 Si": 1}, "it_rebuilds_the_face": "It moves atoms of the slab by up to about 1.0 Å."}, "known_errors": ["Against 9 binding energies of H, O and small molecules on Ru, Rh and Ir, derived from measurements, the mean absolute error was 0.33 eV (29% of the mean size) in rev-vdW-DF2, 0.49 (43%) in r²SCAN+rVV10, 0.33 (29%) in optB88-vdW and 0.29 (25%) in RPBE. In rev-vdW-DF2, all of them were too strong. RPBE's error is mostly that of NH₃ and two alkanes, which it binds too weakly or not at all. In rev-vdW-DF2, 7 differences between them of over 0.2 eV (0.61 on average) were 25% off, and 100% had the right sign. So rev-vdW-DF2 missed our pass mark (0.2 eV and 25%, with differences under 50% off and 85% right in sign). Trends between faces are barely tested. No measured case had a halogen, a precursor or a large ligand, or was on Mo or a compound.", "That check is of clean faces. Among spectators only two values were checked, water's binding among O on Ru and CO's barrier to burning among O on Rh (with 0.44 of a layer, against the measured 0.5), and the mean absolute error was 0.18 eV (20% of the mean size) in rev-vdW-DF2, 0.33 (37%) in r²SCAN+rVV10, 0.18 (21%) in optB88-vdW and 0.27 (30%) in RPBE. These are too few for a pass.", "A lower arrangement may exist. A fragment that is no step's reactant has seldom had such a start.", "Of 161 random states and tops on covered faces, a search twice as long from another seed found one lower by over 0.1 eV for 29 (18%), by 1.12 eV at most, and only a higher one for 25. It found one for 1 of the 2 that had none.", "In 14 random cases with no spin in the narrower cells, VASP's r²SCAN+rVV10 gave the saddles' heights over their two ends within 0.008 eV of this program's on average (1.0% of their mean size), and 0.04 eV at worst."], "search": "The learned potential PET-MAD relaxed 112 starts, and then 64 changes to the lowest. The starts brought the free molecule down onto the layer or into a hole in it, or took its poses from the clean face, so a lower form may lie behind a barrier. Some were set aside, as one of the slab's atoms left its site (8 starts); it bonded to a spectator (7 starts); two spectators came within bonding distance (1 start). Another learned potential relaxed the lowest again. DFT relaxed 6 of the proposed structures.", "reaction": "SiH3N(CH3)2(g) → SiH3N(CH3)2*", "its_energy_eV": {"covered": {"rev-vdW-DF2": -0.38, "r²SCAN+rVV10": -0.57, "optB88-vdW": -0.4, "RPBE": 1.8, "range": "2.37 eV, 301% of their mean size (0.19 eV without RPBE)", "signs": "differ, but only by RPBE's"}, "clean": {"rev-vdW-DF2": -1.28, "r²SCAN+rVV10": -1.38, "optB88-vdW": -1.3, "RPBE": -0.22}}, "rise_from_the_clean_face_eV": {"rev-vdW-DF2": 0.9, "r²SCAN+rVV10": 0.81, "optB88-vdW": 0.9, "RPBE": 2.02, "range": "1.21 eV, 105% of their mean size (0.09 eV without RPBE)", "signs": "agree"}, "in_rev-vdW-DF2": {"bonded": "N to 1 Si", "bonded_on_the_clean_face": "N to 1 Si", "bonds_to_the_slab_Å": {"N5–Si(s)": [1.99]}, "own_bonds_Å": {"C1–N5": 1.5, "N5–C6": 1.5, "N5–Si10": 1.85, "Si10–H11": 1.49, "Si10–H12": 1.47, "Si10–H13": 1.49}, "bader_charge_e": -0.1, "bader_charges_e": {"C1": 0.24, "N5": -1.53, "C6": 0.24, "Si10": 2.69}, "work_function_eV": {"the_layer_alone": 5.22, "with_it": 4.62}, "wavenumbers_cm-1": "92 95 136 163 197 223 243 258 277 320 370 442 596 642 654 845 862 896 923 970 1065 1089 1142 1196 1375 1399 1407 1411 1426 1440 2176 2193 2275 2940 2950 3017 3021 3062 3080", "to_the_nearest_spectators_Å": ["H7–I(l) 2.85", "H12–I(l) 2.87", "H9–I(l) 2.95"], "structure_Å": "C1 0.00 0.00 2.27; H2 -1.08 0.16 2.19; H3 0.30 0.04 3.33; H4 0.54 0.78 1.71; N5 0.37 -1.34 1.70; C6 1.85 -1.49 1.89; H7 2.36 -0.62 1.47; H8 2.08 -1.53 2.97; H9 2.21 -2.41 1.42; Si10 -0.44 -2.79 2.52; H11 -0.84 -2.33 3.88; H12 -1.53 -3.25 1.65; H13 0.65 -3.79 2.61; Si(s) 0.03 -1.32 -0.26; I(l) 3.20 1.98 2.27; I(l) -3.94 -4.66 2.31; I(l) 3.70 -4.81 2.25"}, "notes_on_the_results": {"doubts": ["SiH3N(CH3)2*, with the layer, moves an atom of the slab by about 0.86 Å, so it doesn't simply lie on the face as that was cut."]}, "run_times": ["a search for a fragment's layers with the learned potential PET-MAD (102 atoms): 2,400 s on 16 vCPUs (AMD EPYC).", "anneals by molecular dynamics, and relaxations with a learned potential, and not DFT (91 atoms): 99 s on one shared H100.", "relaxations with a learned potential, and not DFT, 2 runs (91 to 104 atoms): 2 s each on one shared H100.", "rev-vdW-DF2 relaxation of a slab in our DFT code, 11 runs (91 to 104 atoms): 82 to 473 s each on 16 vCPUs (AMD EPYC, Intel Xeon).", "rev-vdW-DF2 single point on a slab in our DFT code, with a search for lower electronic states, 5 runs (91 to 104 atoms): 71 to 595 s each on 16 vCPUs (AMD EPYC, Intel Xeon).", "a search for a fragment's poses with the learned potential PET-MAD (97 atoms): 1,043 s on 16 vCPUs (AMD EPYC).", "a search for a fragment's poses among spectators with the learned potential PET-MAD (104 atoms): 738 s on 16 vCPUs (Intel Xeon).", "r²SCAN+rVV10 single point on a slab in our DFT code, with a search for lower electronic states, 2 runs (91 to 104 atoms): 212 to 302 s each on 16 vCPUs (Intel Xeon).", "optB88-vdW single point on a slab in our DFT code, with a search for lower electronic states, 2 runs (91 to 104 atoms): 74 to 146 s each on 16 vCPUs (Intel Xeon).", "RPBE single point on a slab in our DFT code, with a search for lower electronic states, 2 runs (91 to 104 atoms): 129 to 152 s each on 16 vCPUs (Intel Xeon).", "rev-vdW-DF2 force constants of an adsorbate by finite differences in our DFT code, 3 runs (104 atoms): 447 to 567 s each on 16 vCPUs (AMD EPYC, Intel Xeon)."]}